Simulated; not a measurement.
{"formula": "CsIrTaO6", "space_group": "Imma", "property": "magnetic ordering temperature, exchange couplings and magnons", "method": {"name": "r²SCAN fit to collinear orders' energies, with a classical Monte Carlo", "program": "The DFT code and UppASD 6.0.2", "known_error": "On insulators in our tests, it came within a quarter of the measured ordering temperature for 8 of 17, and was mostly too high."}, "notes": ["These values belong to the calculated collinear order, which may well not be the real one, and another order would have others.", "The couplings are from the energies of collinear orders, with the relaxed crystal held. 14 runs were made, in cells of up to 36 atoms. The k-meshes have 32 to 72 points. The order's distortion, which is averaged out of the structure, is left out of these runs too. It lowers the calculated order, so the model can understate that order's stability and its ordering temperature.", "The model leaves out anisotropy, which can hold a collinear order against a small gain.", "The Curie–Weiss temperature is much rougher than an ordering temperature, and can have the wrong sign where couplings compete.", "A coupling's neighbours are the number of such pairs that an atom of its first site has, on average.", "With the same couplings, quantum spins S would have mean-field and Curie–Weiss temperatures (S + 1)/S times as large as these classical ones.", "The values leave out spin–orbit coupling.", "The remaining notes are on the crystal's structure and ground state.", "The ground state's band edges weren't searched for again with spin–orbit coupling, so its gap with that may be too wide. The ground state's two gaps alone don't show whether spin–orbit coupling has inverted the bands.", "The magnetic orders were compared without spin–orbit coupling, which is strong on Ir, and can change which is lowest.", "r²SCAN can choose the wrong magnetic order, or give one to a crystal that really has none."], "caution": "Some of these results are doubtful; see the notes after them.", "values": {"neel_temperature_K": null, "mean_field_temperature_K": null, "curie_weiss_temperature_K": 35, "model_keeps_the_order": false, "magnon_bandwidth_meV": null, "mean_spins_with_what_they_induce_μB": {"Ir": 3.0}, "chief_couplings": [{"pair": "Ir–Ir", "distance_Å": 3.61, "neighbours": 2, "spins": "half opposed", "J_meV": 11.1}, {"pair": "Ir–Ir", "distance_Å": 6.37, "neighbours": 4, "spins": "half opposed", "J_meV": -1.8}, {"pair": "Ir–Ir", "distance_Å": 7.22, "neighbours": 2, "spins": "opposed", "J_meV": -4.1}, {"pair": "Ir–Ir", "distance_Å": 7.32, "neighbours": 4, "spins": "half opposed", "J_meV": 0.6}]}, "structure": {"cell": {"a": 7.219, "b": 7.378, "c": 10.382}, "sites": [["Cs", "4e", 0, 0.25, 0.6264], ["Ir", "4c", 0.25, 0.25, 0.25], ["Ta", "4a", 0, 0, 0], ["O", "4e", 0, 0.25, 0.3133], ["O", "4e", 0, 0.25, 0.9362], ["O", "16j", 0.1923, 0.067, 0.1268]], "relaxed_in": "r²SCAN", "starting_structure": "a calculated one from the Alexandria database"}, "ground_state": {"method": "r²SCAN", "program": "dft", "energy_above_hull_meV_per_atom": 12, "magnetic_order": "antiferromagnetic"}, "notes_on_the_results": {"notes": ["They are fitted to E = −Σ J e·e over pairs of unit vectors, so a positive J favours parallel spins. There are 6 couplings, out to 7.4 Å, which take in those of longer bonds. Of the couplings, 2 are too small to tell from none, and taken as none. The fit misses the energies by 0.83 meV per spin, where those energies span 29 meV per spin. So large a misfit could hide weak couplings that matter, so the results are rough. One of the orders lies 5.4 meV per spin below the calculated order.", "All of one atom's couplings add up to: Ir +8.13 meV. In such a sum each counts as positive where it favours this order. In the model, parallel spins lie 0.49 meV per spin below this order, with the structure held.", "Cooled in UppASD, the model ends in a spiral or canted state, 6.7 meV per spin below this order. That gain is 62.1% of the cooled state's energy. In that state the Ir–Ir pairs at 3.61 Å that are opposed in this order have a mean cosine of +0.62, and the Ir–Ir pairs at 6.37 Å that are parallel in this order have a mean cosine of −1.00.", "In a classical Monte Carlo (UppASD) the cooled state orders at 33 K, against 82 K in mean field. Since that state isn't the collinear order that was calculated, neither of its temperatures is given as a value.", "The remaining notes are on the crystal's structure and ground state.", "In its magnetic order, a distortion shifts atoms by up to 0.05 Å, which is averaged out in the structure that is given.", "Without a U, the gap in r²SCAN of a compound with moments on an open d shell can be several times too narrow."]}, "run_times": {"this_property": ["r²SCAN single point, 13 runs (spin-polarised): from 15 s (18 atoms, 72 k-points) to 59 s (36 atoms, 32 k-points) on 16 vCPUs (Intel Xeon), summing to 5.4 min.", "r²SCAN single point (18 atoms, 72 k-points, spin-polarised): 20 s on 4 vCPUs (Intel Xeon).", "UppASD, classical Heisenberg Monte Carlo temperature scan with the model's ground state (4 spins and 24 couplings per cell, supercells of some thousands of spins): 2.4 min on 16 vCPUs (AMD EPYC).", "Together these used 2.1 vCPU-hours."]}}